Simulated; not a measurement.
{"formula": "LaPuO5", "space_group": "C2/c", "property": "relaxed structure and formation energy", "method": {"name": "r²SCAN", "program": "dft", "known_error": "On compounds of Pa to Cm in our tests, with or without rVV10, it missed over 50 measured formation enthalpies by 0.07 to 0.08 eV per atom and 147 volumes by 2.2% on average."}, "notes": ["A learned potential took the relaxation's first steps, and DFT finished it. No distortion of lower symmetry was looked for, except any that an order of spins or orbitals brings, so the crystal may be unstable against one.", "The values with spin–orbit coupling rest on a further run, with no atom moved and the spins started along c. All the others leave it out. With Pa to Cm we haven't tested the coupling's effect on the formation energy against measurement, and it can differ much between functionals and between programs.", "The hull is built from a list of measured and predicted phases of these elements, in the same method. Most of those were relaxed by a learned potential and then loosely by DFT, which in a few left the potential's cell as it was.", "In our tests the cohesive energies of Th to Cm missed by up to 1 eV per atom.", "The density takes Pu's mass number as 244.", "A label such as O1 counts that element's sites, in the structure's order.", "Our list of phases has no other structure of this formula, so none was compared.", "A partly filled 5f shell has several states in r²SCAN, and a calculation can end in one that is up to 0.1 eV per atom above the lowest, with another gap and another ranking of the magnetic orders.", "The moments on plutonium are the spins alone, without the orbital moment, which opposes the spin and is usually as large or larger. The real moments on plutonium, and their order, may be quite different, or they may vanish.", "Plutonium has no stable isotope, so this crystal is radioactive.", "Its gap is called direct or indirect in the zone of the magnetic cell, which is twice as large as the crystal's primitive cell and folds its bands. r²SCAN puts the filled 5f levels of plutonium too high and the empty ones too low, so the real gap may be much wider than r²SCAN's, as it was by 1.5 to 2 eV in our tests of three dioxides.", "With spin–orbit coupling a gap in r²SCAN is usually too narrow, so it needn't be nearer the real one than the gap without.", "r²SCAN can choose the wrong magnetic order, or give one to a crystal that really has none."], "values": {"formation_energy_eV_per_atom": -2.923, "energy_above_hull_meV_per_atom": 52, "cohesive_energy_eV_per_atom": 5.98, "band_gap_eV": 1.75, "gap_is_direct": true, "least_direct_gap_eV": 1.75, "density_g_per_cm3": 6.53, "volume_Å3_per_atom": 16.82, "magnetic_order": "antiferromagnetic", "kind_of_order_is_decided_in_this_method": true, "net_moment_μB_per_formula_unit": 0.0, "formation_energy_with_spin_orbit_eV_per_atom": -3.007, "band_gap_with_spin_orbit_eV": 1.35, "dimensions_of_bonding": 3, "is_polar": false, "nearest_neighbours_Å": {"Pu–O": 1.86, "La–O": 2.42}, "neighbours": {"La": "7 O at 2.42 to 2.58 Å [distorted LaO₇ pentagonal bipyramid]", "Pu": "6 O (2 at 1.86, 2 at 1.98 and 2 at 2.15 Å) [PuO₆ octahedron, uneven bonds, angles 81 to 99°]", "O1": "2 Pu at 2.15 Å (146° apart) and 1 La at 2.42 Å", "O2": "1 Pu at 1.98 Å and 2 La at 2.45 and 2.58 Å", "O3": "1 Pu at 1.86 Å and 1 La at 2.43 Å"}, "shortest_distances_of_other_pairs_Å": {"La–Pu": 3.67}, "lowest_mixture_of_other_formulas": [{"formula": "LaPuO4", "space_group": "R-3m", "share_of_atoms": 0.857, "formation_energy_eV_per_atom": -3.467, "structure_is_by_analogy": true}, {"formula": "O2", "space_group": "C2/m", "share_of_atoms": 0.143, "formation_energy_eV_per_atom": -0.028, "structure_is_from": "the Materials Project"}], "energy_above_that_mixture_meV_per_atom": 52}, "structure": {"cell": {"a": 9.49, "b": 6.689, "c": 8.237, "beta": 115.74}, "sites": [["La", "4e", 0, 0.4549, 0.25], ["Pu", "4a", 0, 0, 0], ["O", "4e", 0, 0.0934, 0.25], ["O", "8f", 0.0048, 0.2935, 0.9681], ["O", "8f", 0.2172, 0.0078, 0.6103]], "relaxed_in": "r²SCAN", "before_relaxation": {"source": "a calculated one from the Alexandria database", "space_group": "C2/c", "cell": {"a": 9.538, "b": 6.737, "c": 8.258, "beta": 115.52}, "sites": [["La", "4e", 0, 0.4551, 0.25], ["Pu", "4a", 0, 0, 0], ["O", "4e", 0, 0.0936, 0.25], ["O", "8f", 0.0052, 0.2937, 0.9678], ["O", "8f", 0.2198, 0.0087, 0.6111]]}}, "notes_on_the_results": {"notes": ["Through its 7 O, La shares edges with 2 La and 2 Pu, and corners with 4 Pu. Through its 6 O, Pu shares edges with 2 La, and corners with 4 La and 2 Pu (Pu–O–Pu 146°).", "The formation energy is relative to double hcp La, distorted δ-Pu (not its usual form, antiferromagnetic in r²SCAN, unlike the real metal) and O₂ molecules.", "The relaxed crystal is itself among the listed phases, one from Alexandria."]}, "run_times": {"relaxation_and_ground_state": ["The learned potential PET-OMat, first guess at the structure, which DFT may not use (14 atoms): 10 s on 4 vCPUs (AMD EPYC).", "r²SCAN single point, 11 runs: from 9 s (14 atoms, 32 k-points, light settings) to 69 s (28 atoms, 18 k-points, spin-polarised, light settings) on 4 vCPUs (Intel Xeon), summing to 6.6 min.", "r²SCAN single point, 15 runs (spin-polarised): from 16 s to 84 s (both of those: 28 atoms, 24 k-points, light settings) on 16 vCPUs, summing to 9.8 min.", "r²SCAN relaxation (14 atoms, 48 k-points, spin-polarised, 7 steps): 39 s on 16 vCPUs (AMD EPYC).", "r²SCAN single point with band energies, 4 runs (28 atoms, spin-polarised): from 33 s (18 k-points, bands at 13 k-points) to 2.8 min (96 k-points, bands at 29 k-points) on 16 vCPUs, summing to 6.9 min.", "r²SCAN+SOC single point with band energies, 2 runs (28 atoms, 18 k-points): 6.7 min (bands at 13 k-points) and 68 min (with a search for the band edges over many further k-points) on 16 vCPUs.", "Together these used 25 vCPU-hours."]}}